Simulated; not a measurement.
{"title": "A matched pair for the selective deposition of Al₂O₃: AlMe₂(OiPr), with Hacac as the inhibitor, on Cu(111) and on Al₂O₃", "precursor": "AlMe₂(OiPr) [isopropoxodimethylaluminium]", "inhibitor": "Hacac [acetylacetone (enol)]", "co-reactant": "H₂O [water]", "series": ["Selective deposition: AlMe₂(OiPr) [isopropoxodimethylaluminium], after each inhibitor, on two surfaces. The first is bare Cu(111), and the second is amorphous Al₂O₃ with 7.2 OH per nm²"], "method": "Plane-wave PAW DFT, on periodic slabs. Learned potentials quenched any glass and proposed the poses and paths, and r²SCAN+rVV10 refined the lowest, so it gives the structures, bond lengths and charges. The other functionals' energies are single points on those structures, with hybrids only where the slab has a gap. A lower pose or path may exist, and only a few sorts of first reaction were searched. On a layer those were up to three sorts at what is left of the surface, and one attack on the inhibitor.", "known_errors": "Such calculations failed our test of whether they predict a measured selectivity. A kinetic rule, which we fixed beforehand, turned their energies into a call of growth on one surface, on the other, or with no selectivity. It was right for 22 of 50 published cases (44%), where always saying “no selectivity” is right for 25. Of the 25 selective cases it got 6 and had 3 backwards, and it called 9 of the other 25 selective. Where all the functionals agreed it was right for 19 of 38. On 24 further cases it got 11, as does that same guess. This tests the slabs, the energies and that rule together, and says nothing of any one energy's accuracy. The simpler comparisons of rates that are given here weren't tested themselves, and neither they nor the methods' agreement should be read as a forecast of whether or where a film grows. Each surface is one small, ideal patch, which is taken to stay as it is. A rate is that of the most reactive site that was found, however scarce, so a face with few such sites can seem as reactive as one with many. Steps, grain boundaries, dirt, later reactions, the precursor's decomposition in the gas and the growth of nuclei are left out, so a ratio of first steps' rates isn't a film's selectivity. This method's transition states missed our check against measurements: r²SCAN+rVV10 put 18 of 19, mostly of small molecules on silicon and metals, lower against the gas than experiments do, and was off by 0.38 eV on average (76% of their mean size, or 3.7 decades in a rate at 250 °C), and rev-vdW-DF2 by 0.30 eV (59%). A second check judged r²SCAN+rVV10's mean errors by pass marks that we fixed beforehand. Its measurements are mostly of small molecules, and its desorptions mostly of weakly bound ones, near 200 K. The 55 free-energy barriers to desorption from metals were 22% off, mostly too high, which passes, but is no better than guessing one value for all (rev-vdW-DF2 was 30% off, mostly too low, and misses). Without Au and Ag r²SCAN+rVV10's error is 32%, which would miss. The 31 on bare oxides and graphite were 18% off, which passes (rev-vdW-DF2 was 29% off, and misses). The 20 prefactors of desorption were 1.5 decades off, mostly too high, which only just passes, but is no better than guessing one value for all. The 16 free-energy barriers to a first reaction on metals were 26% off, mostly too low, which misses (rev-vdW-DF2 was 26% off, mostly too low, and misses). The 14 free-energy barriers to a layer's decomposition on metals were 51% off, mostly too high, which misses, and is no better than guessing one value for all (rev-vdW-DF2 was 50% off, and misses). The worst was four times too high, in a perfect layer that left its fragments no free site, and 3 more layers gave no value. The 10 chances that a precursor reacts at a collision were 4.2 decades off, too high in 8, which misses, and is no better than guessing one value for all (rev-vdW-DF2 was 4.0 decades off, too high in 8, and misses). About half of those references are our estimates from the dose that saturates a face, whereas the calculation is for its best site. The 12 chances that H₂ or CH₄ reacts at a collision with a metal were 1.6 decades off, too high in 12, which passes (rev-vdW-DF2 was 1.0 decades off, too high in 10, and passes). The 43 full layers' densities were 27% off, which misses. On metals the outcome was right for 42 of 43 molecules that react on heating, and 18 of 27 that leave whole, which misses. Another 5 of its slowest cases hadn't ended. No rate was checked for a precursor of Mo, Ru or Hf, on a native oxide, or for any precursor on a layer. The Al₂O₃ slab isn't in its lowest form. The values here count from the slab as it was prepared, unless they say otherwise.", "definitions": "Energies are electronic ones, in eV, with no zero-point term. A binding energy, a top and a reaction energy count from the surface and the molecule apart, and are negative where they lie lower. A reaction's top is its highest saddle, or what stands in for one, and its products may lie higher still. Its barrier is that top above the whole molecule's bound state, as it's given. No barrier was searched between that state and the gas or a path's start, so the desorption barrier is taken as the binding's size. A reaction's values are those of the site where its path was followed, and its product may lie lower at another. A table of the fastest reaction's rates takes each method's own fastest at each temperature. But on a layer each reaction's way in from the gas was followed too, and gives the top where it's the harder step. A layer's loss counts from the intact layer, with any co-reactant apart. It's that of one of the better-held molecules, so a weaker one may go sooner, and the last ones later. A method that has no value for it is given r²SCAN+rVV10's in the fates. Those and the uptakes are a freshly dosed layer's, before any co-reactant. A star marks what is bound to the surface, and ·H a molecule or ligand that has taken up a hydrogen.", "rates": {"about": "Rates are by transition-state theory, from each named method's energies on r²SCAN+rVV10's structures, with a value for each temperature. The spread is the range of the methods' logarithms. rev-vdW-DF2 and optB88-vdW are close kin, so their agreement shows little. Gases are ideal, with their translation, rigid rotation, symmetry number and spin. Calculated vibrations are r²SCAN+rVV10's harmonic ones, of the whole molecule and of the surface's light atoms that it engages. A small imaginary one counts as real, and any under 50 cm⁻¹ is raised to that. Estimated vibrations come from a rule of ours, which turns a gas's rigid motions into soft vibrations and is fitted to calculated ones, so their prefactors are only typical ones. On 919 calculated states, most of them outside that fit, it misses the free energy's thermal part by 12% on average (about 13-fold in a rate at 280 °C), and by far more with bulky ligands, so it's shifted to match a like calculated state where there is one. For a bulky precursor that is bonded or reacting on an insulator's layer, that shift instead comes from fits of ours to how tightly its structure is held, made on about 4,000 calculated states. With each face left out in turn, they miss those states' thermal part by 5% on average (about threefold in a rate at 250 °C). They're less sure in the most crowded states, and at a top that is no saddle. On a conductor's layer the same fits are used, and are less sure, since they were made on insulators. They're corrected there by half of their mean miss on the clean face, for that precursor or else for others. Every site is taken to cover 0.2 nm², to match the calculated one, to ignore its neighbours and to trap each molecule that strikes it while it's empty. Desorption follows from that by detailed balance. “At once” marks a constant over kT/h, about 10¹³ s⁻¹, where this theory fails and no spread is given. A reaction's rate is how fast an unreacted site is converted for good, if that were its only reaction. A product can fall back until its by-product leaves, or until a further step uses it up, which is assumed to take a second. Only the time that a site spends unreacted is counted, so a rate can exceed that step's. A layer's group that leaves as a molecule counts as lost only once it's in the gas. An H atom that splits off an arriving molecule on a metal is assumed not to return. The rate includes the wait for a molecule, so it can't exceed the collisions, and methods that all reach that limit may still differ on the barrier. Tunnelling, other conformers and a weakly bound molecule's free gliding are left out, so the spread isn't the whole error. These are single steps on an ideal face, and not rates of growth.", "celsius": [150, 250, 350], "pressures_Pa": {"inhibitor": 100, "co-reactant": 100}}, "surfaces": {"Cu(111)": {"is": "bare Cu(111)", "work_function_eV": {"r²SCAN+rVV10": 4.93}}, "Al₂O₃": {"is": "amorphous Al₂O₃ with 7.2 OH per nm²", "note": "This is one patch of 1.1 nm² of one glass, whose sites differ from each other and from other patches'.", "slab's_band_edges_from_the_vacuum_eV": {"r²SCAN+rVV10": {"highest_filled": -6.72, "lowest_empty": -2.14}, "HSE06-D3(BJ)": {"highest_filled": -7.6, "lowest_empty": -1.92}}}}, "precursor_on_the_clean_surfaces": {"Cu(111)": {"cell": "0.88 nm², 64 atoms before the gas, 4×4 k-points and 540 eV", "whole_molecule": {"held_by": "1 bond between its O and the face's Cu and 3 bonds between its Al and the face's Cu", "shortest_distances_Å": {"its O to the face's Cu": 2.02, "its Al to the face's Cu": 2.65}, "its_most_stretched_bond": "Al–O, by 6%", "bader_charge_of_the_bound_molecule_e": 0.03, "binding_energy_eV": {"r²SCAN+rVV10": -1.56, "rev-vdW-DF2": -1.14, "optB88-vdW": -1.29, "spread": "0.42 eV (27%)"}, "vibrations": "calculated", "desorption": {"log10_prefactor_per_second_at_250_C": 18.3, "log10_rate_constant_per_second": {"r²SCAN+rVV10": [0.4, 6.1], "rev-vdW-DF2": [5.3, 7.8, 9.5], "optB88-vdW": [3.6, 6.4, 8.3]}}}, "fastest_reaction_by_r²SCAN+rVV10_at_250_C": {"equation": "AlMe₂(OiPr) → C₅H₁₂AlO* + H*, by C–H scission", "doubts": ["Some of these results are doubtful; see the notes after them."], "sort": "scission of one of its C–H bonds", "lengths_at_its_top_Å": {"C–H, parting": 1.71}, "bader_charge_of_the_gas's_atoms_at_its_end_e": 0.25, "reaction_energy_eV": {"r²SCAN+rVV10": -0.97, "rev-vdW-DF2": -0.57, "optB88-vdW": -0.64, "spread": "0.40 eV (41%)"}, "vibrations": "calculated", "log10_prefactor_per_second_at_250_C": 12.8, "notes_on_the_results": {"doubts": ["By r²SCAN+rVV10 at 250 °C its H could return within a second, so its rate holds only if that H is carried off."]}}, "other_reactions": [{"equation": "AlMe₂(OiPr) → AlMe(OiPr)* + Me*", "r²SCAN+rVV10": {"reaction_energy_eV": -1.48}, "notes_on_the_results": {"doubts": ["At 250 °C its product mostly falls back."]}}, {"equation": "AlMe₂(OiPr) → AlMe₂* + OiPr*", "notes_on_the_results": {"doubts": ["At 250 °C its product mostly falls back."]}}]}, "Al₂O₃": {"doubts": ["Some of these results are doubtful; see the notes after them."], "whole_molecule": {"held_by": "1 bond between its O and the face's Al and 1 bond between its Al and the face's O", "shortest_distances_Å": {"its O to the face's Al": 1.88, "its Al to the face's O": 1.89}, "its_most_stretched_bond": "Al–O, by 11%", "bader_charge_of_the_bound_molecule_e": 0.01, "binding_energy_eV": {"r²SCAN+rVV10": -2.67, "rev-vdW-DF2": -2.31, "optB88-vdW": -2.59, "HSE06-D3(BJ)": -2.67, "ωB97M-V": -2.74, "spread": "0.43 eV (16%)"}, "vibrations": "calculated", "desorption": {"log10_prefactor_per_second_at_250_C": 21.2, "log10_rate_constant_per_second": {"r²SCAN+rVV10": [-8.7, -3.0, 0.9], "rev-vdW-DF2": [-4.4, 0.5], "optB88-vdW": [-7.8, -2.2, 1.5], "HSE06-D3(BJ)": [-8.7, -3.0, 0.9], "ωB97M-V": [-9.6, -3.7, 0.3]}}}, "fastest_reaction_by_r²SCAN+rVV10_at_250_C": {"equation": "O–H* + AlMe₂(OiPr) → O–AlMe₂* + iPrOH", "doubts": ["Some of these results are doubtful; see the notes after them."], "sort": "exchange of its OiPr with the face's O–H", "lengths_at_its_top_Å": {"O–H, parting": 1.25, "H–O, forming": 1.18, "Al–O, forming": 1.83}, "reaction_energy_with_the_by_product_in_the_gas_eV": {"r²SCAN+rVV10": -1.79, "rev-vdW-DF2": -1.56, "optB88-vdW": -1.71, "HSE06-D3(BJ)": -1.85, "ωB97M-V": -1.8, "spread": "0.29 eV (16%)"}, "desorption_barrier_of_the_by_product_eV": {"r²SCAN+rVV10": 0.62, "rev-vdW-DF2": 0.61, "optB88-vdW": 0.71, "HSE06-D3(BJ)": 0.56, "ωB97M-V": 0.56, "spread": "0.15 eV (24%)"}, "vibrations": "calculated and estimated", "log10_prefactor_per_second_at_250_C": 13.7, "notes_on_the_results": {"doubts": ["A neighbouring proton served, and at the path's end its group hasn't got the reacting group's own in return.", "Its top has no imaginary vibration among the atoms that were moved, so it's very flat, or needs more of the face to move."]}}, "other_reactions": [{"equation": "AlMe₂(OiPr) → AlC₅H₁₃O(H)*, with what it took from the face in brackets", "r²SCAN+rVV10": {"reaction_energy_eV": -2.57}, "notes_on_the_results": {"doubts": ["No barrier was found.", "At 250 °C its product mostly falls back."]}}, {"equation": "O–H* + AlMe₂(OiPr) → O–AlMe(OiPr)* + CH₄", "r²SCAN+rVV10": {"reaction_energy_with_the_by_product_in_the_gas_eV": -3.25}}], "notes_on_the_results": {"doubts": ["One of the face's protons moved to, or well towards, another atom under the bound molecule. The binding includes that, and no barrier to it was searched for."]}}}, "inhibitor_on_the_clean_surfaces": {"Cu(111)": {"cell": "0.88 nm², 64 atoms before the gas, 4×4 k-points and 540 eV", "whole_molecule": {"held_by": "no bond or hydrogen bond, going by distances", "shortest_distances_Å": {"its O to the face's Cu": 2.33}, "bader_charge_of_the_bound_molecule_e": -0.06, "binding_energy_eV": {"r²SCAN+rVV10": -0.81, "rev-vdW-DF2": -0.54, "optB88-vdW": -0.69, "spread": "0.27 eV (33%)"}, "vibrations": "calculated", "desorption": {"log10_prefactor_per_second_at_250_C": 16.5, "log10_rate_constant_per_second": {"r²SCAN+rVV10": [7.9, 9.5, 10.6], "rev-vdW-DF2": [11.1, 12.2, 12.8], "optB88-vdW": [9.3, 10.7, 11.6], "spread": [3.2, 2.7, 2.2]}}}, "fastest_reaction_by_r²SCAN+rVV10_at_250_C": {"equation": "Hacac → acac* + H*, by O–H scission", "doubts": ["Some of these results are doubtful; see the notes after them."], "sort": "scission of its O–H bond", "lengths_at_its_top_Å": {"O–H, parting": 1.39}, "bader_charge_of_the_gas's_atoms_at_its_end_e": -1.04, "vibrations": "calculated", "log10_prefactor_per_second_at_250_C": 12.7, "notes_on_the_results": {"doubts": ["By r²SCAN+rVV10 at 250 °C its H could return within a second, so its rate holds only if that H is carried off.", "Its reaction energy is that of a lower form of the product, to which no way was calculated."]}}, "other_reactions": [{"equation": "Hacac → C₅H₇O₂* + H*, by C–H scission"}]}, "Al₂O₃": {"whole_molecule": {"held_by": "1 bond between its O and the face's Al and 1 hydrogen bond between its O and the face's H", "shortest_distances_Å": {"its O to the face's Al": 1.96, "its O to the face's H": 1.96}, "bader_charge_of_the_bound_molecule_e": -0.01, "binding_energy_eV": {"r²SCAN+rVV10": -1.44, "rev-vdW-DF2": -1.28, "optB88-vdW": -1.52, "HSE06-D3(BJ)": -1.39, "ωB97M-V": -1.5, "spread": "0.24 eV (17%)"}, "vibrations": "calculated", "desorption": {"log10_prefactor_per_second_at_250_C": 18.9, "log10_rate_constant_per_second": {"r²SCAN+rVV10": [3.1, 6.1, 8.2], "rev-vdW-DF2": [5.0, 7.7, 9.5], "optB88-vdW": [2.1, 5.3, 7.5], "HSE06-D3(BJ)": [3.7, 6.6, 8.5], "ωB97M-V": [2.4, 5.6, 7.7], "spread": [2.9, 2.4, 2.0]}}}, "fastest_reaction_by_r²SCAN+rVV10_at_250_C": {"equation": "OH* + Hacac → acac* + H₂O", "sort": "condensation of its O–H with the face's O–H group", "lengths_at_its_top_Å": {"O–H, parting": 1.65, "H–O, forming": 0.99, "Al–O, forming": 2.44}, "reaction_energy_with_the_by_product_in_the_gas_eV": {"r²SCAN+rVV10": -0.27, "rev-vdW-DF2": -0.13, "optB88-vdW": -0.3, "HSE06-D3(BJ)": -0.29, "ωB97M-V": -0.36, "spread": "0.23 eV (85%)"}, "the_same_with_the_product_settled_to_a_lower_form_which_the_rates_do_not_use_eV": {"r²SCAN+rVV10": -0.67, "rev-vdW-DF2": -0.56, "optB88-vdW": -0.74, "HSE06-D3(BJ)": -0.71, "ωB97M-V": -0.78, "spread": "0.22 eV (33%)"}, "desorption_barrier_of_the_by_product_eV": {"r²SCAN+rVV10": 0.91, "rev-vdW-DF2": 0.77, "optB88-vdW": 0.84, "HSE06-D3(BJ)": 0.76, "ωB97M-V": 0.88, "spread": "0.15 eV (16%)"}, "vibrations": "calculated", "log10_prefactor_per_second_at_250_C": 13.1}, "other_reactions": [{"equation": "Hacac → acac* + H*, by O–H scission", "doubts": ["Some of these results are doubtful; see the notes after them."], "notes_on_the_results": {"doubts": ["At 250 °C its product mostly falls back.", "Another proposed path, which might be lower, came to nothing in DFT.", "Its reaction energy is that of a lower form of the product, to which no way was calculated."]}}]}}, "inhibitor_layers": {"Cu(111)": {"form": "a layer of C₅H₇O₂ from Hacac, held by O–Cu bonds (Hacac → C₅H₇O₂* + ½ H₂)", "molecules_in_the_cell": 4, "molecules_per_nm2": 2.7, "height_Å": 4.5, "bonds_to_the_face": {"O–Cu": {"mean_Å": 2.13}}, "share_of_the_face_hidden_from_above": 0.86, "widest_opening_from_above_Å": 1.4, "widest_opening_with_one_missing_Å": 4.9, "energy_of_adding_the_first_eV": {"r²SCAN+rVV10": -0.77, "rev-vdW-DF2": -0.24, "optB88-vdW": -0.4, "spread": "0.53 eV (69%)"}, "loss_by_H₂O": {"equation": "C₅H₇O₂* + H₂O → Hacac + OH*", "doubts": ["An estimate of a top's vibrations is raised by 0.13 eV at 500 K, which is the median excess of the calculated ones in like losses.", "Some of these results are doubtful; see the notes after them."], "reaction_energy_with_the_by_product_in_the_gas_eV": {"r²SCAN+rVV10": 0.63, "rev-vdW-DF2": 0.44, "optB88-vdW": 0.67, "spread": "0.23 eV (37%)"}, "vibrations": "calculated and estimated", "log10_rate_per_molecule_per_second": {"r²SCAN+rVV10": [-0.1, 1.2, 2.0], "rev-vdW-DF2": [1.9, 2.4, 2.6], "optB88-vdW": [-0.7, 0.8, 1.7], "spread": [2.6, 1.6, 0.9]}, "notes_on_the_results": {"doubts": ["A constrained structure stands in for its transition state, so its rate is rough.", "This is of H₂O's binding. The face has rearranged under the bound molecule, in that 2 of its Cu–O bonds parted. The binding includes that, and no barrier to it was searched for."]}}}, "Al₂O₃": {"form": "a layer of C₅H₇O₂ from Hacac, held by O–Al bonds, in place of some of the face's OH (Hacac + OH* → C₅H₇O₂* + H₂O)", "molecules_in_the_cell": 4, "molecules_per_nm2": 3.6, "height_Å": 4.0, "bonds_to_the_face": {"O–Al": {"for_each_molecule": 2.0, "mean_Å": 1.92}}, "hydrogen_bonds": {"the face's O–H to its O": {"for_each_molecule": 0.5, "mean_Å": 2.01}}, "share_of_the_face_hidden_from_above": 0.92, "widest_opening_from_above_Å": 2.2, "widest_opening_with_one_missing_Å": 2.4, "face's_protons_left_in_the_cell": {"O–H": 4}, "energy_of_adding_the_first_eV": {"r²SCAN+rVV10": -0.67, "rev-vdW-DF2": -0.56, "optB88-vdW": -0.74, "HSE06-D3(BJ)": -0.71, "ωB97M-V": -0.78, "spread": "0.22 eV (33%)"}, "loss_by_heat": {"equation": "C₅H₇O₂* + H* → Hacac", "doubts": ["Some of these results are doubtful; see the notes after them."], "reaction_energy_with_the_by_product_in_the_gas_eV": {"r²SCAN+rVV10": 1.17, "rev-vdW-DF2": 1.03, "optB88-vdW": 1.34, "HSE06-D3(BJ)": 0.94, "ωB97M-V": 1.32, "spread": "0.40 eV (34%)"}, "vibrations": "calculated", "log10_rate_per_molecule_per_second": {"r²SCAN+rVV10": [1.0, 3.4, 5.0], "rev-vdW-DF2": [0.4, 2.9, 4.6], "optB88-vdW": [0.4, 2.8, 4.5], "HSE06-D3(BJ)": [1.9, 4.0, 5.5], "ωB97M-V": [0.4, 2.9, 4.5], "spread": [1.5, 1.2, 1.0]}, "notes_on_the_results": {"doubts": ["The layer is crowded, in that its weakest molecule gains 0.7 eV less than a lone one in r²SCAN+rVV10. Any one molecule's loss can relieve that, so a fast loss may only thin the layer."]}}, "loss_by_H₂O": {"equation": "C₅H₇O₂* + H₂O → Hacac + OH*", "doubts": ["Some of these results are doubtful; see the notes after them."], "reaction_energy_with_the_by_product_in_the_gas_eV": {"r²SCAN+rVV10": 0.29, "rev-vdW-DF2": 0.14, "optB88-vdW": 0.41, "HSE06-D3(BJ)": 0.15}, "vibrations": "calculated", "log10_rate_per_molecule_per_second": {"r²SCAN+rVV10": [-3.7, -2.5, -1.6], "rev-vdW-DF2": [-4.5, -3.1, -2.2], "optB88-vdW": [-3.5, -2.3, -1.5], "HSE06-D3(BJ)": [-3.4, -2.4], "ωB97M-V": [-3.6, -2.4, -1.6]}, "notes_on_the_results": {"doubts": ["The layer is crowded, in that its weakest molecule gains 0.7 eV less than a lone one in r²SCAN+rVV10. Any one molecule's loss can relieve that, so a fast loss may only thin the layer."]}}}}, "precursor_on_a_full_layer": {"Cu(111)": {"cell": "1.48 nm², with 164 atoms in the slab and its layer, 2×2 k-points and a cutoff of 540 eV", "doubts": ["Some of these results are doubtful; see the notes after them."], "not_searched": ["The clean face's reaction AlMe₂(OiPr) → AlMe₂* + OiPr* wasn't searched here."], "whole_molecule": {"held_by": "bonding of its Al to an inhibitor's O", "shortest_distances_Å": {"its Al to an inhibitor's O": 1.84}, "height_of_its_Al_above_the_undisturbed_layer's_highest_heavy_atom_Å": 0.5, "bader_charge_of_the_bound_molecule_e": 0.09, "binding_energy_eV": {"r²SCAN+rVV10": -1.26, "rev-vdW-DF2": -1.12, "optB88-vdW": -1.4, "spread": "0.28 eV (22%)"}, "vibrations": "estimated", "desorption": {"log10_prefactor_per_second_at_250_C": 19.9, "log10_rate_constant_per_second": {"r²SCAN+rVV10": [5.9, 8.6, 10.4], "rev-vdW-DF2": [7.6, 11.6], "optB88-vdW": [4.3, 7.3, 9.3]}}}, "other_reactions": [{"equation": "AlMe₂(OiPr) → AlMe(OiPr)* + Me*", "doubts": ["Some of these results are doubtful; see the notes after them."], "r²SCAN+rVV10": {"reaction_energy_eV": -1.49}, "notes_on_the_results": {"doubts": ["At 250 °C its product mostly falls back.", "The search moved inhibitors by up to 2.4 Å across the face, and the energies include that. No barrier to those moves was calculated, so the layer may block more than this shows."]}}, {"equation": "AlMe₂(OiPr) → C₅H₁₂AlO* + H*, by C–H scission", "doubts": ["Some of these results are doubtful; see the notes after them."], "r²SCAN+rVV10": {"reaction_energy_eV": -1.23}, "notes_on_the_results": {"doubts": ["The search moved inhibitors by up to 3.8 Å across the face, and the energies include that. No barrier to those moves was calculated, so the layer may block more than this shows."]}}], "notes_on_the_results": {"doubts": ["The search moved inhibitors by up to 4.6 Å across the face, and the energies include that. No barrier to those moves was calculated, so the layer may block more than this shows."]}}, "Al₂O₃": {"note": "These take the layer as given, though r²SCAN+rVV10 doesn't show it to stay at 150 or 250 or 350 °C.", "not_searched": ["The clean face's reaction AlMe₂(OiPr) → AlC₅H₁₃O(H)*, with what it took from the face in brackets wasn't searched here."], "whole_molecule": {"held_by": "bonding of its Al to an inhibitor's O", "shortest_distances_Å": {"its Al to an inhibitor's O": 1.87}, "height_of_its_Al_above_the_undisturbed_layer's_highest_heavy_atom_Å": 0.0, "bader_charge_of_the_bound_molecule_e": 0.04, "binding_energy_eV": {"r²SCAN+rVV10": -1.62, "rev-vdW-DF2": -1.43, "optB88-vdW": -1.74, "HSE06-D3(BJ)": -1.57, "ωB97M-V": -1.66, "spread": "0.31 eV (19%)"}, "vibrations": "estimated", "desorption": {"log10_prefactor_per_second_at_250_C": 20.8, "log10_rate_constant_per_second": {"r²SCAN+rVV10": [2.9, 6.4, 8.7], "rev-vdW-DF2": [5.2, 8.2, 10.2], "optB88-vdW": [1.6, 5.3, 7.8], "HSE06-D3(BJ)": [3.6, 6.9, 9.1], "ωB97M-V": [2.5, 6.0, 8.4], "spread": [3.6, 2.9, 2.4]}}}, "fastest_reaction_by_r²SCAN+rVV10_at_250_C": {"equation": "O–H* + AlMe₂(OiPr) → O–AlMe(OiPr)* + CH₄", "doubts": ["Some of these results are doubtful; see the notes after them."], "sort": "exchange of its Me with the face's O–H", "lengths_at_its_top_Å": {"O–H, parting": 1.63, "Al–C, parting": 2.29, "H–C, forming": 1.15, "Al–O, forming": 2.75}, "reaction_energy_with_the_by_product_in_the_gas_eV": {"r²SCAN+rVV10": -1.86, "rev-vdW-DF2": -1.67, "optB88-vdW": -1.95, "HSE06-D3(BJ)": -1.8, "ωB97M-V": -1.91, "spread": "0.28 eV (15%)"}, "vibrations": "calculated and estimated", "log10_prefactor_per_second_at_250_C": 12.4, "notes_on_the_results": {"doubts": ["Other bonds changed too, or an inhibitor was pushed up, and the energies include that."]}}, "other_reactions": [{"equation": "O–H* + AlMe₂(OiPr) → O–AlMe₂* + iPrOH", "doubts": ["Some of these results are doubtful; see the notes after them."], "r²SCAN+rVV10": {"reaction_energy_with_the_by_product_in_the_gas_eV": -0.92}, "notes_on_the_results": {"doubts": ["Other bonds changed too, or an inhibitor was pushed up, and the energies include that."]}}, {"equation": "[C₅H₇O₂]* + AlMe₂(OiPr) → Me* + [C₅H₇O₂]AlMe(OiPr)*, where the inhibitor's group is in square brackets", "doubts": ["Its way in between the inhibitors wasn't followed all the way from the gas, and may have a higher point.", "Some of these results are doubtful; see the notes after them."], "r²SCAN+rVV10": {"reaction_energy_eV": -2.33}, "notes_on_the_results": {"doubts": ["Its saddle wasn't followed down to the reactants and the products.", "Its product is a neutral AlC₉H₁₇O₃ with no bond to the face or the layer, which could desorb. That wasn't calculated, so its rate isn't that of anything's staying, and leaves out any escape before that product falls back.", "Other bonds changed too, or an inhibitor was pushed up, and the energies include that."]}}]}}, "precursor_on_a_layer_with_one_molecule_missing": {"Al₂O₃": {"note": "These take the layer as given, though r²SCAN+rVV10 doesn't show it to stay at 150 or 250 or 350 °C.", "not_searched": ["The clean face's reaction AlMe₂(OiPr) → AlC₅H₁₃O(H)*, with what it took from the face in brackets wasn't searched here."], "whole_molecule": {"held_by": "bonding of its Al to the face's O", "shortest_distances_Å": {"its Al to the face's O": 1.85}, "height_of_its_Al_above_the_undisturbed_layer's_highest_heavy_atom_Å": -2.0, "bader_charge_of_the_bound_molecule_e": 0.03, "binding_energy_eV": {"r²SCAN+rVV10": -1.47, "rev-vdW-DF2": -1.09, "optB88-vdW": -1.44, "HSE06-D3(BJ)": -1.34, "ωB97M-V": -1.58, "spread": "0.49 eV (33%)"}, "vibrations": "estimated", "desorption": {"log10_prefactor_per_second_at_250_C": 21.1, "log10_rate_constant_per_second": {"r²SCAN+rVV10": [8.2, 10.2], "rev-vdW-DF2": [9.6, 11.8, "at once"], "optB88-vdW": [5.5, 8.5, 10.5], "HSE06-D3(BJ)": [6.6, 9.4, 11.3], "ωB97M-V": [7.1, 9.4]}}}, "other_reactions": [{"equation": "O–H* + AlMe₂(OiPr) → O–AlMe(OiPr)* + CH₄", "r²SCAN+rVV10": {"reaction_energy_with_the_by_product_in_the_gas_eV": -1.54}}, {"equation": "[C₅H₇O₂]* + AlMe₂(OiPr) → Me* + [C₅H₇O₂]AlMe(OiPr)*, where the inhibitor's group is in square brackets", "doubts": ["Its way in between the inhibitors wasn't followed all the way from the gas, and may have a higher point.", "Some of these results are doubtful; see the notes after them."], "r²SCAN+rVV10": {"reaction_energy_eV": -0.92}, "notes_on_the_results": {"doubts": ["At 250 °C its product mostly falls back.", "Other bonds changed too, or an inhibitor was pushed up, and the energies include that."]}}], "notes_on_the_results": {"doubts": ["The precursor binds less strongly here than on the full layer. That layer's pose was tried here too, less the missing molecule, and did worse than there."]}}}, "comparison": {"about": "These are calculated steps on ideal slabs, and no forecast of whether or where a film grows, even where the methods agree. A rule that we built on such steps called 22 of 50 published cases of selective deposition rightly (44%), where always saying “no selectivity” gets 25. What follows comes from the same states as the rates above. The precursor's uptake is how often an empty site gains it for at least a second. Where the bound molecule stays that long, every collision is assumed to count, less any that a calculated saddle before that state turns back. Otherwise it's the collisions times the chance of its likeliest reaction that leaves its central atom there. It has a range where a product can fall back or carry that atom off, or where the whole molecule, if it ignored its neighbours, would fill most sites but leaves within a second, as the further step that uses that state up takes a second or no time. Where r²SCAN+rVV10 has a by-product leave within that second, its calculated exit is the further step, and gives no range. By our own criterion the inhibitor stays where a lone molecule takes the layer's form within 100 s at 100 Pa, and then can't return to the gas within a second. A form that loses an H to a metal, or an acidic one to a bare metallic nitride's N or a metal's adsorbed O (whose hop to the metal is assumed), stays instead unless it's over 0.2 eV uphill in free energy, with that H adsorbed or gone as H₂ at 0.1 Pa, and always where we lack the H's energy. The layer is then taken to be complete, unless heat removes one of its molecules, or takes one over the top of a scission on a metal (other than a β hydrogen's), within a second, which may only thin it, and the precursor then has no rate. Nor has it where a form that wouldn't last crosses such a top, or loses one of two fragments other than H, sooner than it returns to the gas. Otherwise, where no form stays the surface is taken to be clean, though a few molecules may still break there, and where only another form does, whose layer wasn't calculated, the precursor has no rate. A layer is full by our own cut-off on what a further molecule gains, and a missing molecule's site is as it was before the inhibitor came. Further bonds, cross-links and reactions of a molecule's leftover ligands are left out, and only a few sorts of loss were searched. A form that has given off a by-product is assumed not to return, though on a hydroxylated oxide it might, by taking a neighbouring OH's proton.", "the_inhibitor's_fate": {"Cu(111)": {"note": "These leave out its decomposition, which has no calculated rate.", "r²SCAN+rVV10": ["stays unless it decomposes", "stays unless it decomposes", "stays unless it decomposes"], "rev-vdW-DF2": ["doesn't stay", "doesn't stay", "doesn't stay"], "optB88-vdW": ["reacts too slowly to stay", "stays only if its by-product can't return", "doesn't stay"]}, "Al₂O₃": {"r²SCAN+rVV10": ["thins or decomposes", "thins or decomposes", "thins or decomposes"], "rev-vdW-DF2": ["thins or decomposes", "thins or decomposes", "thins or decomposes"], "optB88-vdW": ["thins or decomposes", "thins or decomposes", "thins or decomposes"], "HSE06-D3(BJ)": ["thins or decomposes", "thins or decomposes", "thins or decomposes"], "ωB97M-V": ["thins or decomposes", "thins or decomposes", "thins or decomposes"]}}, "log10_of_the_precursor's_uptake_on_Cu(111)_over_that_on_Al₂O₃": {"without the inhibitor": {"r²SCAN+rVV10": [0.0, 0.0, 0.0], "rev-vdW-DF2": [-0.4, "-1.3 to -0.1", "-1.9 to -0.4"], "optB88-vdW": [-0.1, -0.6, "-1.3 to -0.2"], "spread": [0.4, 1.3, 1.9]}}, "at_250_C": {"the inhibitor": "By r²SCAN+rVV10, on Cu(111) the inhibitor stays unless it decomposes, and on Al₂O₃ it thins or decomposes. On Cu(111) the layer's form lasts only if the H that it loses is carried off. On Cu(111) H₂O removes a better-held molecule of the layer in very roughly 10^-1 s (C₅H₇O₂* + H₂O → Hacac + OH*, +0.6 eV). What that leaves can differ from the calculated gap. On Cu(111) no rate is given for the layer's loss by heat. On Al₂O₃ heat removes a better-held molecule of the layer in about 10^-3 s (C₅H₇O₂* + H* → Hacac, +1.2 eV), which may only thin it, as it's crowded. What that leaves can differ from the calculated gap. On Al₂O₃ H₂O removes a better-held molecule of the layer in about 10^2 s (C₅H₇O₂* + H₂O → Hacac + OH*, +0.3 eV), which may only thin it, as it's crowded. What that leaves can differ from the calculated gap. By rev-vdW-DF2, on Cu(111) it doesn't stay.", "without the inhibitor": "By r²SCAN+rVV10, on Cu(111) the precursor is taken up by reacting (AlMe₂(OiPr) → C₅H₁₂AlO* + H*, by C–H scission), at about 10^4 s⁻¹. On Cu(111) that holds only if the H that it loses doesn't return. On Al₂O₃ the precursor binds by 2.7 eV and stays, and is assumed to be taken up at every collision, which is an upper limit, as any barrier on its way in is left out. Its calculated uptake is within tenfold on the two by r²SCAN+rVV10 and optB88-vdW, but left undecided between the two by rev-vdW-DF2. It's over 1 s⁻¹ on both by all 3 methods."}}, "run_times": {"about": "Measured hours of all the calculations that this pair draws on, most of which other records share. A card is a GPU.", "programs": ["dft", "dft", "PET-MAD-S 1.6.0", "simple-dftd3 1.7"], "r²SCAN+rVV10": {"core_hours": 1580.95}, "rev-vdW-DF2": {"core_hours": 193.58}, "optB88-vdW": {"core_hours": 179.1}, "HSE06-D3(BJ)": {"core_hours": 37.0, "card_hours": 0.11}, "ωB97M-V": {"core_hours": 164.21, "card_hours": 0.16}, "searches, and other runs": {"core_hours": 903.14, "card_hours": 0.38}}}